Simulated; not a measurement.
{"formula": "SrSO3", "space_group": "P2_1/m", "property": "band gap under pressure", "method": {"name": "r²SCAN, from cells of slightly less and more volume with the shape and atoms relaxed, at 0 K", "program": "dft", "known_error": "In our tests of r²SCAN on nine mostly stiff crystals without moments, the gap's dE/d ln V was on average 1.0 eV from the measured one and its dE/dP 7 meV per GPa, though a soft crystal's error per GPa can be many times that."}, "notes": ["The remaining notes are on the crystal's structure and ground state.", "The gap in r²SCAN is typically 20 to 30% too narrow, by our tests."], "caution": "Some of these results are doubtful; see the notes after them.", "structure": {"cell": {"a": 4.435, "b": 5.273, "c": 6.285, "beta": 105.89}, "sites": [["Sr", "2e", 0.1583, 0.25, 0.2776], ["S", "2e", 0.4237, 0.25, 0.8285], ["O", "2e", 0.7826, 0.25, 0.8745], ["O", "4f", 0.3164, 0.0212, 0.6758]], "relaxed_in": "r²SCAN", "starting_structure": "a calculated one from the Open Quantum Materials Database"}, "values": {"gap_slope_with_pressure_meV_per_GPa": -16.2, "gap_slope_with_log_volume_eV": 1.0, "least_direct_gap_slope_with_log_volume_eV": 0.9, "hydrostatic_bulk_modulus_GPa": 61.7}, "ground_state": {"method": "r²SCAN", "program": "dft", "energy_above_hull_meV_per_atom": 71, "band_gap_eV": 4.93, "magnetic_order": "none"}, "notes_on_the_results": {"notes": ["With 2% less and more volume (steps of 0.02 in ln V), and the shape and atoms relaxed, the pressure changes by +1.30 and −1.16 GPa, which is a bulk modulus of 61.7 GPa. Each 1% of volume changes a by 0.26%, b by 0.28% and c by 0.53%, and the angles too.", "The r²SCAN gap changes by −21 meV when squeezed and by +19 meV when stretched, so dE/d ln V is 1.00 eV and dE/dP is −16.2 meV per GPa.", "The least direct gap changes by −19 meV when squeezed and by +17 meV when stretched, so its dE/d ln V is 0.90 eV and its dE/dP is −14.6 meV per GPa.", "A slope of under 1 eV in the volume is within the method's error, so even its sign is unsure."]}, "run_times": {"this_property": ["r²SCAN relaxation in a fixed cell, 7 runs (10 atoms, 270 k-points): from 9 s (2 steps) to 16 s (5 steps) on 16 vCPUs (AMD EPYC), summing to 84 s.", "r²SCAN single point with band energies, 3 runs (10 atoms, 60 k-points): from 10 s to 11 s (both of those: bands at 74 k-points) on 4 vCPUs (AMD EPYC), summing to 32 s.", "Together these used 25 vCPU-minutes."]}}